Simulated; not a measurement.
{"formula": "VW3Mo6", "space_group": "P2_1/m", "property": "relaxed structure and formation energy", "method": {"name": "r²SCAN", "program": "dft", "known_error": "On alloys and other crystals with few anions or none in our tests, it missed measured formation enthalpies by 0.05 eV per atom and volumes by 1.5% on average. Its competing phases and elements may have used any of our builds. Put on one zero, their energies agreed within 0.13 meV per atom in nine of ten, but about one magnetic run in fifty ended in another state."}, "notes": ["A learned potential took the relaxation's first steps, and DFT finished it. No distortion of lower symmetry was looked for, except any that an order of spins or orbitals brings, so the crystal may be unstable against one.", "The values with spin–orbit coupling rest on a further run, with no atom moved. All the others leave it out.", "The hull is built from a list of measured and predicted phases of these elements, in the same method. Most of those were relaxed by a learned potential and then loosely by DFT, which in a few left the potential's cell as it was.", "In our tests the cohesive energies of 22 transition metals missed by 0.4 eV per atom on average, and a compound carries its elements' errors in proportion.", "The states at the Fermi level are averaged over about 0.1 eV.", "A label such as W1 counts that element's sites, in the structure's order.", "The formation energy is relative to bcc V, bcc W and bcc Mo.", "Our list of phases has no other structure of this formula, so none was compared."], "values": {"formation_energy_eV_per_atom": -0.049, "energy_above_hull_meV_per_atom": 5, "cohesive_energy_eV_per_atom": 6.28, "band_gap_eV": 0.0, "states_at_fermi_level_per_eV_per_atom": 0.49, "unenhanced_sommerfeld_coefficient_mJ_per_K2_per_mol_of_atoms": 1.17, "density_g_per_cm3": 12.64, "volume_Å3_per_atom": 15.48, "magnetic_order": "none", "formation_energy_with_spin_orbit_eV_per_atom": -0.042, "band_gap_with_spin_orbit_eV": 0.0, "states_at_fermi_level_with_spin_orbit_per_eV_per_atom": 0.49, "dimensions_of_bonding": 3, "is_polar": false, "nearest_neighbours_Å": {"V–Mo": 2.68, "Mo–Mo": 2.7, "W–Mo": 2.7}, "neighbours": {"V": "10 Mo (8 at 2.68 to 2.72 and 2 at 3.14 Å), 2 W at 3.11 and 3.12 Å and 2 V at 3.11 Å", "W1": "11 Mo (8 at 2.72 to 2.73 and 3 at 3.13 to 3.16 Å) and 3 W (2 at 3.14 and 1 at 3.16 Å)", "W2": "9 Mo (8 at 2.70 to 2.74 and 1 at 3.16 Å), 1 V at 3.12 Å and 4 W (2 at 3.13 and 2 at 3.14 Å)", "W3": "8 Mo at 2.71 to 2.74 Å, 1 V at 3.11 Å and 5 W (4 at 3.14 and 1 at 3.16 Å)", "Mo1 and Mo4": "3 V at 2.68 to 2.71 Å, 7 Mo (1 at 2.70 and 6 at 3.08 to 3.17 Å) and 4 W at 2.71 to 2.74 Å", "Mo2": "5 W (1 at 2.70, 1 at 2.73 and 3 at 2.74 Å), 8 Mo (2 at 2.71 and 6 at 3.12 to 3.17 Å) and 1 V at 2.72 Å", "Mo3": "7 W (3 at 2.72, 3 at 2.73 and 1 at 2.74 Å) and 7 Mo (1 at 2.73, 5 at 3.15 and 1 at 3.17 Å)", "Mo5": "8 Mo at 2.70 to 2.75 Å, 4 W (1 at 3.13 and 3 at 3.16 Å) and 2 V at 3.14 Å", "Mo6": "9 Mo (3 at 2.71 to 2.75 and 6 at 3.12 to 3.16 Å), 4 W (1 at 2.71, 2 at 2.72 and 1 at 2.73 Å) and 1 V at 2.72 Å"}, "lowest_mixture_of_other_formulas": [{"formula": "VW5Mo6", "space_group": "Immm", "share_of_atoms": 0.64, "formation_energy_eV_per_atom": -0.048, "structure_is_from": "Alexandria"}, {"formula": "VWMo4", "space_group": "Cmmm", "share_of_atoms": 0.2, "formation_energy_eV_per_atom": -0.082, "structure_is_from": "Alexandria"}, {"formula": "VMo11", "space_group": "Immm", "share_of_atoms": 0.16, "formation_energy_eV_per_atom": -0.041, "structure_is_by_analogy": true}], "energy_above_that_mixture_meV_per_atom": 5}, "structure": {"cell": {"a": 7.687, "b": 4.444, "c": 9.418, "beta": 105.83}, "sites": [["V", "2e", 0.0491, 0.25, 0.4017], ["W", "2e", 0.25, 0.25, 0.9988], ["W", "2e", 0.4478, 0.25, 0.5983], ["W", "2e", 0.6523, 0.25, 0.2025], ["Mo", "2e", 0.1468, 0.25, 0.697], ["Mo", "2e", 0.3483, 0.25, 0.3003], ["Mo", "2e", 0.5503, 0.25, 0.8997], ["Mo", "2e", 0.7535, 0.25, 0.501], ["Mo", "2e", 0.8507, 0.25, 0.7986], ["Mo", "2e", 0.9511, 0.25, 0.1018]], "relaxed_in": "r²SCAN", "before_relaxation": {"source": "a calculated one from the Alexandria database", "space_group": "P2_1/m", "cell": {"a": 7.724, "b": 4.463, "c": 9.482, "beta": 106.01}, "sites": [["V", "2e", 0.0492, 0.25, 0.4016], ["W", "2e", 0.2497, 0.25, 0.9988], ["W", "2e", 0.4478, 0.25, 0.5983], ["W", "2e", 0.6524, 0.25, 0.2026], ["Mo", "2e", 0.1467, 0.25, 0.6967], ["Mo", "2e", 0.3482, 0.25, 0.3004], ["Mo", "2e", 0.5502, 0.25, 0.8998], ["Mo", "2e", 0.7537, 0.25, 0.5011], ["Mo", "2e", 0.8509, 0.25, 0.7986], ["Mo", "2e", 0.951, 0.25, 0.102]]}}, "notes_on_the_results": {"notes": ["The relaxed crystal is itself among the listed phases, one from Alexandria.", "No lower state came from starting with parallel or opposed spins."]}, "run_times": {"relaxation_and_ground_state": ["The learned potential PET-OMat, first guess at the structure, which DFT may not use (20 atoms): 11 s on 4 vCPUs (AMD EPYC).", "r²SCAN single point, 10 runs: from 16 s (20 atoms, 120 k-points, light settings) to 86 s (40 atoms, 60 k-points, spin-polarised, light settings) on 4 vCPUs, summing to 7.2 min.", "r²SCAN single point, 3 runs (40 atoms, 60 k-points, spin-polarised, light settings): 33 to 60 s each on 16 vCPUs, summing to 2.2 min.", "r²SCAN relaxation, 2 runs (20 atoms): 21 s (280 k-points, 4 steps) and 30 s (120 k-points, 5 steps) on 16 vCPUs.", "r²SCAN single point with band energies (20 atoms, 144 k-points, bands at 213 k-points): 3.3 min on 4 vCPUs (Intel Xeon Platinum 8259CL).", "r²SCAN single point with density of states (20 atoms, 72 k-points, 576-point k-mesh for the density of states): 1.9 min on 16 vCPUs (Intel Xeon).", "r²SCAN+SOC single point with density of states (20 atoms, 72 k-points, 576-point k-mesh for the density of states): 3.9 min on 16 vCPUs (AMD EPYC).", "Together these used 3.1 vCPU-hours."]}}